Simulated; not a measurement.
{"formula": "Mg2ZnN2", "space_group": "I4/mmm", "property": "band gap under pressure", "method": {"name": "r²SCAN, from cells of slightly less and more volume with the shape and atoms relaxed, at 0 K", "program": "dft", "known_error": "In our tests of r²SCAN on nine mostly stiff crystals without moments, the gap's dE/d ln V was on average 1.0 eV from the measured one and its dE/dP 7 meV per GPa, though a soft crystal's error per GPa can be many times that."}, "structure": {"cell": {"a": 3.128, "c": 12.133}, "sites": [["Mg", "4e", 0, 0, 0.3277], ["Zn", "2a", 0, 0, 0], ["N", "4e", 0, 0, 0.1504]], "relaxed_in": "r²SCAN", "starting_structure": "a calculated one, made by putting other elements into a structure from the Materials Project or the Crystallography Open Database and relaxing it with the learned potential PET-OMat"}, "values": {"gap_slope_with_pressure_meV_per_GPa": -23.9, "gap_slope_with_log_volume_eV": 2.82, "least_direct_gap_slope_with_log_volume_eV": 2.51, "hydrostatic_bulk_modulus_GPa": 118}, "ground_state": {"method": "r²SCAN", "program": "dft", "energy_above_hull_meV_per_atom": 14, "band_gap_eV": 0.74, "magnetic_order": "none"}, "notes_on_the_results": {"notes": ["With 2% less and more volume (steps of 0.02 in ln V), and the shape and atoms relaxed, the pressure changes by +2.46 and −2.25 GPa, which is a bulk modulus of 118 GPa. Each 1% of volume changes a by 0.39% and c by 0.21%.", "The r²SCAN gap changes by −57 meV when squeezed and by +56 meV when stretched, so dE/d ln V is 2.82 eV and dE/dP is −23.9 meV per GPa.", "The least direct gap changes by −51 meV when squeezed and by +50 meV when stretched, so its dE/d ln V is 2.51 eV and its dE/dP is −21.3 meV per GPa.", "The remaining notes are on the crystal's structure and ground state.", "At its size, the gap in r²SCAN is typically 20 to 40% too narrow, by our tests, and can be under half the real one."]}, "run_times": {"this_property": ["r²SCAN relaxation in a fixed cell, 5 runs (5 atoms, 675 k-points): from 8 s (1 step) to 23 s (5 steps) on 4 vCPUs (Intel Xeon), summing to 68 s.", "r²SCAN single point with band energies, 3 runs (5 atoms, 400 k-points): from 6 s (bands at 59 k-points) to 7 s (bands at 58 k-points) on 4 vCPUs (Intel Xeon), summing to 19 s.", "Together these used 5.8 vCPU-minutes."]}}